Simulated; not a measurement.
{"formula": "MnZrF6", "space_group": "C2/m", "property": "lattice thermal conductivity", "of": {"temperature_K": 300}, "method": {"name": "harmonic phonons by finite displacements in r²SCAN+U+rVV10", "program": "Our DFT code for the forces and phonopy 4.13 for the interpolation, with our own scripts for the force constants and sums", "known_error": "In our tests of r²SCAN, 11 of 136 crystals with a measured structure had an imaginary mode, and in 7 crystals whose lowest mode was at 20i to 73i cm⁻¹, VASP's lay within 9 cm⁻¹ of it."}, "notes": ["The remaining notes are on the crystal's structure and ground state.", "In our tests on five chlorides and bromides, the gap in r²SCAN with a U was up to 1.5 eV too narrow. We have tested no fluoride, whose gap may be several eV too narrow.", "r²SCAN+U+rVV10 can choose the wrong magnetic order, or give one to a crystal that really has none."], "caution": "Some of these results are doubtful; see the notes after them.", "structure": {"cell": {"a": 5.243, "b": 8.189, "c": 5.242, "beta": 101.89}, "sites": [["Mn", "2a", 0, 0, 0], ["Zr", "2d", 0, 0.5, 0.5], ["F", "4i", 0.2511, 0, 0.7445], ["F", "8j", 0.2351, 0.3425, 0.7378]], "relaxed_in": "r²SCAN+U+rVV10 (U = 1.7 eV on Mn)", "starting_structure": "a calculated one from the Alexandria database"}, "values": {"conductivity_W_per_m_K": null}, "ground_state": {"method": "r²SCAN+U+rVV10", "program": "our DFT code", "energy_above_hull_meV_per_atom": 98, "magnetic_order": "ferromagnetic", "kind_of_order_is_decided_in_this_method": false}, "notes_on_the_results": {"notes": ["No conductivity was calculated, since the Boltzmann equation needs every phonon to be real.", "There are imaginary modes at 2 of the 6 wavevectors that were calculated. The lowest calculated mode is 23i cm⁻¹ at Γ. It has 43% of its kinetic energy on Mn, 30% on Zr and 27% on F. Mn moves furthest. So the crystal would probably distort at 0 K, unless zero-point motion prevents it. Heat can make such a structure stable, which harmonic phonons can't show.", "The remaining notes are on the crystal's structure and ground state.", "Another structure of this formula, one from our own calculations in space group C2/m too but with its atoms arranged differently, lies 97 meV per atom below the crystal.", "The magnetic order is undecided, since the lowest states are too close to rank with confidence.", "The gap depends on the order: in r²SCAN+U+rVV10 and on the same k-points, another state, with opposed spins and no net moment, has a gap that is 0.24 eV wider."]}, "run_times": {"this_property": ["Our DFT code, r²SCAN+U+rVV10 single point (8 atoms, 128 k-points, spin-polarised): 23 s on 4 vCPUs (Intel Xeon).", "Our DFT code, r²SCAN+U+rVV10 single point, 68 runs (spin-polarised): from 7 s (8 atoms, 128 k-points) to 26 s (16 atoms, 64 k-points) on 16 vCPUs (Intel Xeon), summing to 18 min.", "Our DFT code, PBEsol+U single point (8 atoms, 84 k-points, spin-polarised): 13 s on 4 vCPUs (Intel Xeon).", "Our DFT code, PBEsol+U relaxation, 2 runs (8 atoms, 84 k-points, spin-polarised): 13 s (2 steps) and 23 s (8 steps) on 4 vCPUs (Intel Xeon).", "Our DFT code, PBEsol+U relaxation (8 atoms, 288 k-points, spin-polarised, 2 steps): 7 s on 16 vCPUs (Intel Xeon).", "Our DFT code, PBEsol+U single point with band energies (8 atoms, 288 k-points, bands at 160 k-points, spin-polarised): 9 s on 16 vCPUs (Intel Xeon).", "Our DFT code, PBEsol+U single point with band energies, 2 runs (8 atoms, 288 k-points, spin-polarised): 24 s (bands at 50 k-points) and 28 s (bands at 82 k-points) on 4 vCPUs (Intel Xeon).", "Our DFT code, PBEsol+U DFPT permittivity and Born charges with their ground state (8 atoms, 84 k-points, further k-points of its own for the field's response, spin-polarised): 18 s on 16 vCPUs (Intel Xeon).", "phonopy, phonon spectrum and thermal properties from given force constants (8 atoms): 3 s on 4 vCPUs (AMD EPYC).", "phonopy, phonon density of states from given force constants (8 atoms): 2 s on 4 vCPUs (AMD EPYC).", "Together these used 5.2 vCPU-hours."]}}